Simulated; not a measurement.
{"formula": "FeCo2SnN", "space_group": "P4/mmm", "property": "relaxed structure and formation energy", "method": {"name": "r²SCAN", "program": "dft", "known_error": "On magnetic metals in our tests, it missed measured formation enthalpies by 0.08 eV per atom and volumes by 2% on average. Its competing phases and elements may have used any of our builds. Put on one zero, their energies agreed within 0.13 meV per atom in nine of ten, but about one magnetic run in fifty ended in another state."}, "notes": ["A learned potential took the relaxation's first steps, and DFT finished it. No distortion of lower symmetry was looked for, except any that an order of spins or orbitals brings, so the crystal may be unstable against one.", "The values with spin–orbit coupling rest on a further run, with no atom moved and the spins started along c. All the others leave it out.", "The hull is built from a list of measured and predicted phases of these elements, in the same method. Most of those were relaxed by a learned potential and then loosely by DFT, which in a few left the potential's cell as it was.", "In our tests the cohesive energies of 22 transition metals missed by 0.4 eV per atom on average, and a compound carries its elements' errors in proportion.", "The states at the Fermi level are averaged over about 0.1 eV.", "Our list of phases has no other structure of this formula, so none was compared.", "r²SCAN can give a metal moments that are too large, or that the real one lacks, and can choose the wrong order.", "r²SCAN puts the magnetic metals Cr, Fe and Co too low in energy beside many of their compounds, so this crystal's energy above the hull may be too high."], "caution": "Some of these results are doubtful; see the notes after them.", "structure": {"cell": {"a": 3.842, "c": 3.882}, "sites": [["Fe", "1a", 0, 0, 0], ["Co", "2e", 0, 0.5, 0.5], ["Sn", "1c", 0.5, 0.5, 0], ["N", "1b", 0, 0, 0.5]], "relaxed_in": "r²SCAN", "before_relaxation": {"source": "a calculated one from the Alexandria database", "space_group": "P4/mmm", "cell": {"a": 3.854, "c": 3.887}, "sites": [["Fe", "1a", 0, 0, 0], ["Co", "2e", 0, 0.5, 0.5], ["Sn", "1c", 0.5, 0.5, 0], ["N", "1b", 0, 0, 0.5]]}}, "values": {"formation_energy_eV_per_atom": 0.078, "energy_above_hull_meV_per_atom": 169, "cohesive_energy_eV_per_atom": 4.36, "band_gap_eV": 0.0, "states_at_fermi_level_per_eV_per_atom": 0.27, "unenhanced_sommerfeld_coefficient_mJ_per_K2_per_mol_of_atoms": 0.63, "density_g_per_cm3": 8.88, "volume_Å3_per_atom": 11.46, "magnetic_order": "ferrimagnetic", "kind_of_order_is_decided_in_this_method": false, "net_moment_μB_per_formula_unit": 1.06, "formation_energy_with_spin_orbit_eV_per_atom": 0.079, "band_gap_with_spin_orbit_eV": 0.0, "states_at_fermi_level_with_spin_orbit_per_eV_per_atom": 0.28, "dimensions_of_bonding": 3, "is_polar": false, "nearest_neighbours_Å": {"Co–N": 1.92, "Fe–N": 1.94, "Fe–Sn": 2.72}, "neighbours": {"Fe": "2 N at 1.94 Å (180° apart), 4 Sn at 2.72 Å and 8 Co at 2.73 Å", "Co": "2 N at 1.92 Å (180° apart), 4 Co at 2.72 Å, 4 Fe at 2.73 Å and 4 Sn at 2.73 Å", "Sn": "4 Fe at 2.72 Å and 8 Co at 2.73 Å [cuboctahedron]", "N": "4 Co at 1.92 Å and 2 Fe at 1.94 Å [NCo₄Fe₂ octahedron]"}, "shortest_distances_of_other_pairs_Å": {"Fe–Fe": 3.84, "Sn–Sn": 3.84}, "lowest_mixture_of_other_formulas": [{"formula": "Fe3Co4", "space_group": "I4/mmm", "share_of_atoms": 0.467, "formation_energy_eV_per_atom": -0.189, "structure_is_from": "Alexandria"}, {"formula": "N2", "space_group": "Pa-3", "share_of_atoms": 0.2, "formation_energy_eV_per_atom": -0.016, "structure_is_from": "the Materials Project"}, {"formula": "Sn", "share_of_atoms": 0.2}, {"formula": "Co", "share_of_atoms": 0.133}], "energy_above_that_mixture_meV_per_atom": 169}, "notes_on_the_results": {"notes": ["The formation energy is relative to ferromagnetic bcc Fe, ferromagnetic fcc Co (lower in r²SCAN than its usual form), grey Sn and N₂ molecules.", "The magnetic order is undecided, since the lowest states are too close to rank with confidence.", "Its electrons could fill whole bands, but these overlap the next by at least 1.13 eV."]}, "run_times": {"relaxation_and_ground_state": ["The learned potential PET-OMat, first guess at the structure, which DFT may not use (5 atoms): 9 s on 4 vCPUs (Intel Xeon).", "r²SCAN single point, 22 runs: from 5 s (5 atoms, 700 k-points, light settings) to 35 s (10 atoms, 350 k-points, spin-polarised, light settings) on 4 vCPUs (AMD EPYC), summing to 5.1 min.", "r²SCAN single point, 3 runs (10 atoms, spin-polarised, light settings): from 8 s (400 k-points) to 15 s (384 k-points) on 16 vCPUs (AMD EPYC), summing to 36 s.", "r²SCAN relaxation, 2 runs (5 atoms, 640 k-points, spin-polarised, 5 steps): 14 to 16 s each on 4 vCPUs (AMD EPYC).", "r²SCAN relaxation, 2 runs (10 atoms, 384 k-points, spin-polarised): 12 s (5 steps) and 26 s (7 steps) on 16 vCPUs (AMD EPYC).", "r²SCAN single point with band energies (5 atoms, 1,568 k-points, bands at 333 k-points, spin-polarised): 8 s on 16 vCPUs (AMD EPYC).", "r²SCAN single point with density of states (5 atoms, 384 k-points, 3,072-point k-mesh for the density of states, spin-polarised): 22 s on 4 vCPUs (AMD EPYC).", "r²SCAN+SOC single point with density of states (5 atoms, 384 k-points, 3,072-point k-mesh for the density of states): 16 s on 16 vCPUs (AMD EPYC).", "Together these used 51 vCPU-minutes."]}}